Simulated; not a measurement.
{"formula": "KLi2AcAs2", "space_group": "P-3m1", "property": "effective masses", "method": {"name": "r²SCAN+rVV10 without spin–orbit coupling or phonons, as the bare bands' conductivity masses, averaged over each edge's carriers at 300 K", "program": "The DFT code and BoltzTraP2 26.3.1", "known_error": "In our tests against HSE06 with spin–orbit coupling, r²SCAN's mean masses were 8% off for the electrons of 12 semiconductors and 13% off for the holes of nine, which were mostly too light."}, "notes": ["A carrier's mass is the harmonic mean over directions.", "The distance to the next band is the least at one k-point, among the states within 0.1 eV of the edge.", "Spin–orbit coupling on its heavy atoms can change the masses markedly.", "Spin–orbit coupling splits a degenerate valence top, and can make the holes' density-of-states mass lighter.", "The remaining notes are on the crystal's structure and ground state.", "The gap in r²SCAN+rVV10 is typically 20 to 30% too narrow, by our tests."], "structure": {"cell": {"a": 4.513, "c": 8.67}, "sites": [["K", "1a", 0, 0, 0], ["Li", "2d", "1/3", "2/3", 0.2358], ["Ac", "1b", 0, 0, 0.5], ["As", "2d", "1/3", "2/3", 0.7208]], "relaxed_in": "r²SCAN+rVV10", "starting_structure": "a calculated one from the Alexandria database"}, "values": {"electron_mass_mₑ": 0.75, "electron_masses_by_direction_mₑ": {"in the ab plane": 0.55, "along c": 2.5}, "electron_density_of_states_mass_mₑ": 2.2, "effective_density_of_conduction_states_at_300_K_per_cm3": 8.4e+19, "conduction_bottom_at": "L", "distance_to_the_next_conduction_band_eV": 1.48, "hole_mass_mₑ": 0.61, "hole_masses_by_direction_mₑ": {"in the ab plane": 0.45, "along c": 2.1}, "hole_density_of_states_mass_mₑ": 1.2, "effective_density_of_valence_states_at_300_K_per_cm3": 3.3e+19, "valence_top_at": "Γ", "distance_to_the_next_valence_band_eV": 0.0}, "ground_state": {"method": "r²SCAN+rVV10", "program": "dft", "energy_above_hull_meV_per_atom": 0, "magnetic_order": "none"}, "notes_on_the_results": {"notes": ["Two bands meet at the valence top, to within 5 meV."]}, "run_times": {"this_property": ["r²SCAN+rVV10 single point with band energies, 2 runs (6 atoms, 75 k-points): 20 s (bands at 61 k-points) and 23 s (bands at 50 k-points) on 4 vCPUs (Intel Xeon).", "r²SCAN+rVV10 single point with band energies, 4 runs (6 atoms, 75 k-points): from 9 s (bands at 320 k-points) to 12 s (bands at 248 k-points) on 16 vCPUs (Intel Xeon), summing to 43 s.", "BoltzTraP2, band interpolation and Boltzmann transport (6 atoms, 4 bands, 564 irreducible k-points): 39 s on 4 vCPUs (AMD EPYC).", "Together these used 17 vCPU-minutes."]}}